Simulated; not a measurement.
{"material": "amorphous P₀.₈Ta₀.₂O₂.₅ on 4H-SiC", "family": "amorphous insulators on GaN and silicon carbide", "design": {"channel": "4H-SiC", "host": "P", "guest": "Ta", "share": 0.2, "nitrogen": 0}, "what": "one periodic stack of amorphous P₀.₈Ta₀.₂O₂.₅ and 4H-SiC(0001), with two interfaces", "formula": "Ta6C120H24O87P24Si120", "method": "Quenched from the melt with the learned potential PET-MAD, and partly relaxed in r²SCAN with the channel's inner planes held. The barriers use this stack's line-up, HSE06 edges for the channel, and dielectric-dependent PBE0 edges for the vibrating glass. The channel is two mirrored halves, whose backs are capped with hydrogen and face each other across a gap.", "check_against_measurements": {"summary": "Barriers for holes were compared with 18 photoemission values from three groups, mostly of simple oxides on GaN. A change of insulator within one group's values was 0.63 eV off, against 1.03 eV for predicting no change, but among the metal oxides alone it was hardly better than predicting no change. Barriers for electrons failed the same check (1.6 eV off, no better than no change), and oxynitrides, the interface's own dipole and the other properties are unchecked.", "properties": {"barrier for holes": {"bar": "missed, with an error in a change of 0.63 eV, where 0.5 was allowed and predicting no change gives 1.03", "least_change_taken_as_resolved": "0.65 eV"}}, "failed": {"barrier for electrons": "an error in a change of 1.63 eV, against a bar of 0.50 and 1.60 for predicting no change"}}, "known_limit": "Against 12 measured cases on GaN and SiC, ten of this method's conduction edges were within about 0.8 eV, as often high as low. MgO's was about 3 eV too low, and that of an oxide of Al and Ti 1.5 eV too high. So a change in the barrier for electrons between insulators was no better than predicting none.", "caveats": ["By our own rule, a cell is partly crystallised if its cations' strongest Bragg peak is over half a perfect crystal's. Glassy ones have 0.15 to 0.4 of it, and some lie between.", "The hybrid's gaps of these glasses can miss those of real films by about 2 eV either way. Silica's is 9.9 eV against a measured 8.9 (Afanas'ev and Stesmans, 2000), and MgO's barriers on GaN are 2.3 eV for holes and 0.1 for electrons, against a measured 1.2 and 2.8 (Supardan and colleagues, 2019)."], "quench_ps": 13.8, "partly_crystallised": false, "strongest_bragg_peak_of_the_cations": 0.202, "barriers_ev": {"electrons": 3.952, "holes": 0.278}, "r2scan_gap_at_one_k_point_ev": 0.282, "largest_force_left_ev_angstrom": 0.11, "structure_from_learned_potential": {"lattice_angstrom": [[9.228, 5.328, 0.0], [-9.228, 5.328, 0.0], [0.0, 0.0, 47.321]], "sites_fractional": [["Si", 0.0027, 0.5026, 0.5783], ["Si", 0.1681, 0.8322, 0.5771], ["Si", 0.0054, 0.007, 0.5796], ["Si", 0.1639, 0.3279, 0.5796], ["Si", 0.3311, 0.6674, 0.5783], ["Si", 0.3388, 0.172, 0.5776], ["Si", 0.5006, 0.4961, 0.5792], ["Si", 0.6653, 0.8395, 0.5793], ["Si", 0.4996, 0.0004, 0.5776], ["Si", 0.6628, 0.3327, 0.5776], ["Si", 0.8355, 0.6682, 0.5813], ["Si", 0.824, 0.163, 0.5784], ["C", 0.1665, 0.666, 0.5641], ["C", 0.3328, 0.0009, 0.566], ["C", 0.1697, 0.168, 0.5651], ["C", 0.3323, 0.4992, 0.5677], ["C", 0.4971, 0.8318, 0.5651], ["C", 0.5012, 0.3358, 0.5635], ["C", 0.6676, 0.6694, 0.5685], ["C", 0.8355, 0.0016, 0.566], ["C", 0.6634, 0.1677, 0.5643], ["C", 0.8341, 0.5015, 0.5671], ["C", 0.0002, 0.8353, 0.5674], ["C", 0.9969, 0.3317, 0.5673], ["Si", 0.1668, 0.6665, 0.5249], ["Si", 0.3334, 0.0003, 0.5256], ["Si", 0.1671, 0.167, 0.5255], ["Si", 0.3331, 0.4996, 0.5263], ["Si", 0.4993, 0.8328, 0.5254], ["Si", 0.5, 0.3337, 0.5248], ["Si", 0.6671, 0.6672, 0.5267], ["Si", 0.8339, 0.0003, 0.5259], ["Si", 0.666, 0.1669, 0.5251], ["Si", 0.8335, 0.5005, 0.5261], ["Si", 0.9994, 0.8336, 0.5263], ["Si", 0.9992, 0.3328, 0.5262], ["C", 0.1667, 0.5, 0.5127], ["C", 0.3333, 0.8333, 0.5127], ["C", 0.1667, 1.0, 0.5127], ["C", 0.3333, 0.3333, 0.5127], ["C", 0.5, 0.6667, 0.5127], ["C", 0.5, 0.1667, 0.5127], ["C", 0.6667, 0.5, 0.5127], ["C", 0.8333, 0.8333, 0.5127], ["C", 0.6667, 1.0, 0.5127], ["C", 0.8333, 0.3333, 0.5127], ["C", 0.0, 0.6667, 0.5127], ["C", 0.0, 0.1667, 0.5127], ["Si", 0.1667, 0.5, 0.4727], ["Si", 0.3333, 0.8333, 0.4727], ["Si", 0.1667, 1.0, 0.4727], ["Si", 0.3333, 0.3333, 0.4727], ["Si", 0.5, 0.6667, 0.4727], ["Si", 0.5, 0.1667, 0.4727], ["Si", 0.6667, 0.5, 0.4727], ["Si", 0.8333, 0.8333, 0.4727], ["Si", 0.6667, 1.0, 0.4727], ["Si", 0.8333, 0.3333, 0.4727], ["Si", 0.0, 0.6667, 0.4727], ["Si", 0.0, 0.1667, 0.4727], ["C", 0.1667, 0.6667, 0.4594], ["C", 0.3333, 0.0, 0.4594], ["C", 0.1667, 0.1667, 0.4594], ["C", 0.3333, 0.5, 0.4594], ["C", 0.5, 0.8333, 0.4594], ["C", 0.5, 0.3333, 0.4594], ["C", 0.6667, 0.6667, 0.4594], ["C", 0.8333, 0.0, 0.4594], ["C", 0.6667, 0.1667, 0.4594], ["C", 0.8333, 0.5, 0.4594], ["C", 0.0, 0.8333, 0.4594], ["C", 0.0, 0.3333, 0.4594], ["Si", 0.1667, 0.6667, 0.4195], ["Si", 0.3333, 0.0, 0.4195], ["Si", 0.1667, 0.1667, 0.4195], ["Si", 0.3333, 0.5, 0.4195], ["Si", 0.5, 0.8333, 0.4195], ["Si", 0.5, 0.3333, 0.4195], ["Si", 0.6667, 0.6667, 0.4195], ["Si", 0.8333, 0.0, 0.4195], ["Si", 0.6667, 0.1667, 0.4195], ["Si", 0.8333, 0.5, 0.4195], ["Si", 0.0, 0.8333, 0.4195], ["Si", 0.0, 0.3333, 0.4195], ["C", 1.0, 0.5, 0.4063], ["C", 0.1667, 0.8333, 0.4063], ["C", 0.0, 0.0, 0.4063], ["C", 0.1667, 0.3333, 0.4063], ["C", 0.3333, 0.6667, 0.4063], ["C", 0.3333, 0.1667, 0.4063], ["C", 0.5, 0.5, 0.4063], ["C", 0.6667, 0.8333, 0.4063], ["C", 0.5, 1.0, 0.4063], ["C", 0.6667, 0.3333, 0.4063], ["C", 0.8333, 0.6667, 0.4063], ["C", 0.8333, 0.1667, 0.4063], ["Si", 1.0, 0.5, 0.3663], ["Si", 0.1667, 0.8333, 0.3663], ["Si", 0.0, 0.0, 0.3663], ["Si", 0.1667, 0.3333, 0.3663], ["Si", 0.3333, 0.6667, 0.3663], ["Si", 0.3333, 0.1667, 0.3663], ["Si", 0.5, 0.5, 0.3663], ["Si", 0.6667, 0.8333, 0.3663], ["Si", 0.5, 1.0, 0.3663], ["Si", 0.6667, 0.3333, 0.3663], ["Si", 0.8333, 0.6667, 0.3663], ["Si", 0.8333, 0.1667, 0.3663], ["C", 0.1667, 0.6667, 0.353], ["C", 0.3333, 0.0, 0.353], ["C", 0.1667, 0.1667, 0.353], ["C", 0.3333, 0.5, 0.353], ["C", 0.5, 0.8333, 0.353], ["C", 0.5, 0.3333, 0.353], ["C", 0.6667, 0.6667, 0.353], ["C", 0.8333, 0.0, 0.353], ["C", 0.6667, 0.1667, 0.353], ["C", 0.8333, 0.5, 0.353], ["C", 0.0, 0.8333, 0.353], ["C", 0.0, 0.3333, 0.353], ["H", 0.1667, 0.6667, 0.3303], ["H", 0.3333, 0.0, 0.3303], ["H", 0.1667, 0.1667, 0.3303], ["H", 0.3333, 0.5, 0.3303], ["H", 0.5, 0.8333, 0.3303], ["H", 0.5, 0.3333, 0.3303], ["H", 0.6667, 0.6667, 0.3303], ["H", 0.8333, 0.0, 0.3303], ["H", 0.6667, 0.1667, 0.3303], ["H", 0.8333, 0.5, 0.3303], ["H", 0.0, 0.8333, 0.3303], ["H", 0.0, 0.3333, 0.3303], ["Si", 0.0047, 0.5101, 0.9995], ["Si", 0.167, 0.8353, 0.0016], ["Si", 0.999, 0.0037, 0.0014], ["Si", 0.1601, 0.3316, 0.9999], ["Si", 0.3282, 0.6707, 0.0008], ["Si", 0.327, 0.1713, 0.9978], ["Si", 0.4997, 0.5052, 0.9998], ["Si", 0.6712, 0.8385, 0.0004], ["Si", 0.5035, 0.0079, 0.0], ["Si", 0.6655, 0.3325, 0.9997], ["Si", 0.8341, 0.6757, 0.9999], ["Si", 0.8293, 0.1714, 0.001], ["C", 0.1658, 0.6704, 0.0155], ["C", 0.3341, 0.0059, 0.0119], ["C", 0.1642, 0.1687, 0.0138], ["C", 0.3303, 0.5019, 0.0121], ["C", 0.5012, 0.8368, 0.0117], ["C", 0.4985, 0.3359, 0.0116], ["C", 0.6663, 0.6701, 0.0135], ["C", 0.8336, 0.0057, 0.0139], ["C", 0.6656, 0.1703, 0.0151], ["C", 0.8329, 0.505, 0.0111], ["C", 0.0006, 0.8375, 0.0139], ["C", 0.9977, 0.3389, 0.0126], ["Si", 0.1663, 0.6668, 0.0542], ["Si", 0.3338, 0.0017, 0.0527], ["Si", 0.1663, 0.1668, 0.0534], ["Si", 0.3327, 0.5001, 0.0529], ["Si", 0.5004, 0.8341, 0.0529], ["Si", 0.4995, 0.3333, 0.0525], ["Si", 0.6665, 0.667, 0.0534], ["Si", 0.8334, 0.0012, 0.0536], ["Si", 0.6663, 0.1672, 0.054], ["Si", 0.8333, 0.5009, 0.0526], ["Si", 0.0001, 0.8339, 0.0536], ["Si", 0.9997, 0.3346, 0.053], ["C", 0.1667, 0.5, 0.0664], ["C", 0.3333, 0.8333, 0.0664], ["C", 0.1667, 1.0, 0.0664], ["C", 0.3333, 0.3333, 0.0664], ["C", 0.5, 0.6667, 0.0664], ["C", 0.5, 0.1667, 0.0664], ["C", 0.6667, 0.5, 0.0664], ["C", 0.8333, 0.8333, 0.0664], ["C", 0.6667, 1.0, 0.0664], ["C", 0.8333, 0.3333, 0.0664], ["C", 0.0, 0.6667, 0.0664], ["C", 0.0, 0.1667, 0.0664], ["Si", 0.1667, 0.5, 0.1064], ["Si", 0.3333, 0.8333, 0.1064], ["Si", 0.1667, 1.0, 0.1064], ["Si", 0.3333, 0.3333, 0.1064], ["Si", 0.5, 0.6667, 0.1064], ["Si", 0.5, 0.1667, 0.1064], ["Si", 0.6667, 0.5, 0.1064], ["Si", 0.8333, 0.8333, 0.1064], ["Si", 0.6667, 1.0, 0.1064], ["Si", 0.8333, 0.3333, 0.1064], ["Si", 0.0, 0.6667, 0.1064], ["Si", 0.0, 0.1667, 0.1064], ["C", 0.1667, 0.6667, 0.1197], ["C", 0.3333, 0.0, 0.1197], ["C", 0.1667, 0.1667, 0.1197], ["C", 0.3333, 0.5, 0.1197], ["C", 0.5, 0.8333, 0.1197], ["C", 0.5, 0.3333, 0.1197], ["C", 0.6667, 0.6667, 0.1197], ["C", 0.8333, 0.0, 0.1197], ["C", 0.6667, 0.1667, 0.1197], ["C", 0.8333, 0.5, 0.1197], ["C", 0.0, 0.8333, 0.1197], ["C", 0.0, 0.3333, 0.1197], ["Si", 0.1667, 0.6667, 0.1596], ["Si", 0.3333, 0.0, 0.1596], ["Si", 0.1667, 0.1667, 0.1596], ["Si", 0.3333, 0.5, 0.1596], ["Si", 0.5, 0.8333, 0.1596], ["Si", 0.5, 0.3333, 0.1596], ["Si", 0.6667, 0.6667, 0.1596], ["Si", 0.8333, 0.0, 0.1596], ["Si", 0.6667, 0.1667, 0.1596], ["Si", 0.8333, 0.5, 0.1596], ["Si", 0.0, 0.8333, 0.1596], ["Si", 0.0, 0.3333, 0.1596], ["C", 1.0, 0.5, 0.1728], ["C", 0.1667, 0.8333, 0.1728], ["C", 0.0, 0.0, 0.1728], ["C", 0.1667, 0.3333, 0.1728], ["C", 0.3333, 0.6667, 0.1728], ["C", 0.3333, 0.1667, 0.1728], ["C", 0.5, 0.5, 0.1728], ["C", 0.6667, 0.8333, 0.1728], ["C", 0.5, 1.0, 0.1728], ["C", 0.6667, 0.3333, 0.1728], ["C", 0.8333, 0.6667, 0.1728], ["C", 0.8333, 0.1667, 0.1728], ["Si", 1.0, 0.5, 0.2128], ["Si", 0.1667, 0.8333, 0.2128], ["Si", 0.0, 0.0, 0.2128], ["Si", 0.1667, 0.3333, 0.2128], ["Si", 0.3333, 0.6667, 0.2128], ["Si", 0.3333, 0.1667, 0.2128], ["Si", 0.5, 0.5, 0.2128], ["Si", 0.6667, 0.8333, 0.2128], ["Si", 0.5, 1.0, 0.2128], ["Si", 0.6667, 0.3333, 0.2128], ["Si", 0.8333, 0.6667, 0.2128], ["Si", 0.8333, 0.1667, 0.2128], ["C", 0.1667, 0.6667, 0.2262], ["C", 0.3333, 0.0, 0.2262], ["C", 0.1667, 0.1667, 0.2262], ["C", 0.3333, 0.5, 0.2262], ["C", 0.5, 0.8333, 0.2262], ["C", 0.5, 0.3333, 0.2262], ["C", 0.6667, 0.6667, 0.2262], ["C", 0.8333, 0.0, 0.2262], ["C", 0.6667, 0.1667, 0.2262], ["C", 0.8333, 0.5, 0.2262], ["C", 0.0, 0.8333, 0.2262], ["C", 0.0, 0.3333, 0.2262], ["H", 0.1667, 0.6667, 0.2488], ["H", 0.3333, 0.0, 0.2488], ["H", 0.1667, 0.1667, 0.2488], ["H", 0.3333, 0.5, 0.2488], ["H", 0.5, 0.8333, 0.2488], ["H", 0.5, 0.3333, 0.2488], ["H", 0.6667, 0.6667, 0.2488], ["H", 0.8333, 0.0, 0.2488], ["H", 0.6667, 0.1667, 0.2488], ["H", 0.8333, 0.5, 0.2488], ["H", 0.0, 0.8333, 0.2488], ["H", 0.0, 0.3333, 0.2488], ["O", 0.7797, 0.1395, 0.6118], ["O", 0.2141, 0.4595, 0.8719], ["O", 0.6018, 0.479, 0.7972], ["O", 0.6203, 0.2263, 0.8419], ["O", 0.8468, 0.6254, 0.7722], ["O", 0.0019, 0.4589, 0.8999], ["O", 0.6395, 0.3301, 0.6121], ["P", 0.67, 0.1688, 0.951], ["O", 0.1905, 0.1775, 0.6554], ["P", 0.6493, 0.0035, 0.6277], ["O", 0.0232, 0.8254, 0.6534], ["O", 0.4643, 0.6681, 0.9283], ["P", 0.0633, 0.3772, 0.8875], ["O", 0.3481, 0.5491, 0.7173], ["O", 0.8491, 0.859, 0.9209], ["O", 0.1276, 0.0337, 0.8307], ["O", 0.4054, 0.1906, 0.7652], ["P", 0.8423, 0.8495, 0.9514], ["O", 0.4899, 0.5058, 0.871], ["Ta", 0.8692, 0.6992, 0.8482], ["O", 0.7814, 0.691, 0.7125], ["O", 0.3769, 0.93, 0.7703], ["O", 0.958, 0.2807, 0.8617], ["P", 0.4832, 0.5455, 0.9339], ["O", 0.5873, 0.9341, 0.7981], ["P", 0.3137, 0.5092, 0.747], ["O", 0.1877, 0.7087, 0.9215], ["O", 0.4585, 0.5128, 0.7615], ["O", 0.6533, 0.8699, 0.6128], ["O", 0.0743, 0.2677, 0.9089], ["O", 0.8331, 0.2479, 0.726], ["P", 0.0692, 0.9242, 0.8064], ["O", 0.1035, 0.2502, 0.6992], ["O", 0.805, 0.1695, 0.9665], ["O", 0.4168, 0.5287, 0.8149], ["O", 0.781, 0.7948, 0.8362], ["O", 0.7455, 0.5632, 0.8763], ["O", 0.6394, 0.7267, 0.7892], ["O", 0.9484, 0.1626, 0.6494], ["O", 0.6749, 0.1668, 0.9207], ["O", 0.4139, 0.2845, 0.8338], ["O", 0.1393, 0.3066, 0.9661], ["P", 0.1692, 0.6718, 0.6253], ["O", 0.0329, 0.5437, 0.9649], ["O", 0.0301, 0.7779, 0.8188], ["O", 0.8161, 0.5326, 0.8236], ["O", 0.6238, 0.1099, 0.7608], ["O", 0.0227, 0.836, 0.8722], ["P", 0.939, 0.4133, 0.7214], ["O", 0.9436, 0.9233, 0.7911], ["O", 0.5095, 0.5163, 0.9654], ["O", 0.1546, 0.6824, 0.657], ["O", 0.0343, 0.5328, 0.6136], ["O", 0.1641, 0.8147, 0.9672], ["P", 0.3525, 0.0568, 0.7808], ["P", 0.182, 0.2122, 0.7247], ["O", 0.0301, 0.0312, 0.6142], ["O", 0.6397, 0.0029, 0.6579], ["Ta", 0.3191, 0.3923, 0.8471], ["P", 0.5331, 0.9446, 0.7671], ["O", 0.8231, 0.5858, 0.6666], ["P", 0.5918, 0.4669, 0.8884], ["O", 0.054, 0.4726, 0.7005], ["O", 0.2131, 0.219, 0.8693], ["O", 0.3609, 0.0619, 0.8625], ["O", 0.1747, 0.8084, 0.6119], ["O", 0.1128, 0.062, 0.7334], ["O", 0.8761, 0.077, 0.8307], ["P", 0.8525, 0.7194, 0.6472], ["O", 0.3679, 0.194, 0.6119], ["O", 0.2655, 0.9355, 0.6797], ["O", 0.7683, 0.7898, 0.6506], ["O", 0.7064, 0.8471, 0.9659], ["O", 0.5317, 0.3115, 0.8918], ["O", 0.8431, 0.0837, 0.7756], ["O", 0.5319, 0.0341, 0.9656], ["O", 0.8509, 0.6614, 0.616], ["O", 0.5119, 0.9986, 0.612], ["O", 0.2121, 0.3255, 0.7483], ["P", 0.8522, 0.6176, 0.701], ["O", 0.5055, 0.3245, 0.6575], ["O", 0.3049, 0.6689, 0.6141], ["O", 0.3537, 0.3928, 0.9244], ["O", 0.03, 0.7184, 0.6998], ["O", 0.2968, 0.4448, 0.6631], ["Ta", 0.8228, 0.2536, 0.7687], ["O", 0.9811, 0.9884, 0.9659], ["P", 0.9732, 0.2442, 0.8304], ["Ta", 0.7688, 0.9297, 0.8017], ["O", 0.8248, 0.4725, 0.7134], ["O", 0.2997, 0.1779, 0.9641], ["O", 0.1341, 0.3011, 0.8242], ["O", 0.1523, 0.3015, 0.6135], ["O", 0.9167, 0.3069, 0.8084], ["P", 0.1286, 0.8067, 0.6747], ["O", 0.2557, 0.5656, 0.7685], ["O", 0.6143, 0.5473, 0.9184], ["O", 0.1817, 0.9645, 0.7825], ["O", 0.5356, 0.843, 0.7471], ["O", 0.1708, 0.0618, 0.9131], ["P", 0.1713, 0.6851, 0.9515], ["O", 0.6685, 0.3056, 0.9653], ["O", 0.324, 0.2738, 0.7032], ["O", 0.8418, 0.7128, 0.9654], ["O", 0.4006, 0.0659, 0.8126], ["O", 0.9709, 0.4471, 0.7537], ["P", 0.5266, 0.5674, 0.7905], ["Ta", 0.1896, 0.2218, 0.9348], ["P", 0.4668, 0.1737, 0.8388], ["O", 0.7288, 0.3549, 0.7836], ["P", 0.0692, 0.1664, 0.6349], ["O", 0.5038, 0.466, 0.6133], ["Ta", 0.1778, 0.0301, 0.8734], ["P", 0.7648, 0.5087, 0.7922], ["O", 0.3009, 0.6779, 0.9669], ["P", 0.2426, 0.3113, 0.679], ["P", 0.5035, 0.3279, 0.6272]]}, "structure_after_r2scan": {"lattice_angstrom": [[9.228, 5.328, 0.0], [-9.228, 5.328, 0.0], [0.0, 0.0, 47.321]], "sites_fractional": [["Si", 0.0029, 0.501, 0.5785], ["Si", 0.1681, 0.8307, 0.5778], ["Si", 0.0064, 0.0038, 0.5798], ["Si", 0.1626, 0.3243, 0.5805], ["Si", 0.3318, 0.6657, 0.5784], ["Si", 0.3387, 0.1704, 0.5779], ["Si", 0.5004, 0.4948, 0.5797], ["Si", 0.6668, 0.8387, 0.58], ["Si", 0.5008, 0.9994, 0.5781], ["Si", 0.6631, 0.3314, 0.5779], ["Si", 0.8359, 0.6655, 0.5823], ["Si", 0.8254, 0.1629, 0.5788], ["C", 0.1671, 0.6652, 0.5641], ["C", 0.3333, 0.9994, 0.5663], ["C", 0.1699, 0.1664, 0.5652], ["C", 0.3317, 0.4967, 0.5681], ["C", 0.4983, 0.8307, 0.5654], ["C", 0.5013, 0.3346, 0.5636], ["C", 0.6682, 0.6681, 0.569], ["C", 0.8366, 0.0008, 0.5663], ["C", 0.6642, 0.1668, 0.5645], ["C", 0.8343, 0.4999, 0.5671], ["C", 0.0001, 0.8324, 0.5675], ["C", 0.9979, 0.3309, 0.5674], ["Si", 0.1668, 0.6664, 0.5251], ["Si", 0.3334, 1.0, 0.5259], ["Si", 0.1673, 0.1668, 0.5258], ["Si", 0.3329, 0.4989, 0.5267], ["Si", 0.4995, 0.8325, 0.5258], ["Si", 0.5, 0.3335, 0.525], ["Si", 0.6673, 0.6671, 0.5271], ["Si", 0.8341, 0.0001, 0.5263], ["Si", 0.6661, 0.1668, 0.5254], ["Si", 0.8335, 0.5001, 0.5264], ["Si", 0.9994, 0.833, 0.5266], ["Si", 0.9993, 0.3325, 0.5264], ["C", 0.1667, 0.5, 0.5127], ["C", 0.3333, 0.8333, 0.5127], ["C", 0.1667, 1.0, 0.5127], ["C", 0.3333, 0.3333, 0.5127], ["C", 0.5, 0.6667, 0.5127], ["C", 0.5, 0.1667, 0.5127], ["C", 0.6667, 0.5, 0.5127], ["C", 0.8333, 0.8333, 0.5127], ["C", 0.6667, 1.0, 0.5127], ["C", 0.8333, 0.3333, 0.5127], ["C", 0.0, 0.6667, 0.5127], ["C", 0.0, 0.1667, 0.5127], ["Si", 0.1667, 0.5, 0.4727], ["Si", 0.3333, 0.8333, 0.4727], ["Si", 0.1667, 1.0, 0.4727], ["Si", 0.3333, 0.3333, 0.4727], ["Si", 0.5, 0.6667, 0.4727], ["Si", 0.5, 0.1667, 0.4727], ["Si", 0.6667, 0.5, 0.4727], ["Si", 0.8333, 0.8333, 0.4727], ["Si", 0.6667, 1.0, 0.4727], ["Si", 0.8333, 0.3333, 0.4727], ["Si", 0.0, 0.6667, 0.4727], ["Si", 0.0, 0.1667, 0.4727], ["C", 0.1667, 0.6667, 0.4594], ["C", 0.3333, 0.0, 0.4594], ["C", 0.1667, 0.1667, 0.4594], ["C", 0.3333, 0.5, 0.4594], ["C", 0.5, 0.8333, 0.4594], ["C", 0.5, 0.3333, 0.4594], ["C", 0.6667, 0.6667, 0.4594], ["C", 0.8333, 0.0, 0.4594], ["C", 0.6667, 0.1667, 0.4594], ["C", 0.8333, 0.5, 0.4594], ["C", 0.0, 0.8333, 0.4594], ["C", 0.0, 0.3333, 0.4594], ["Si", 0.1667, 0.6667, 0.4195], ["Si", 0.3333, 0.0, 0.4195], ["Si", 0.1667, 0.1667, 0.4195], ["Si", 0.3333, 0.5, 0.4195], ["Si", 0.5, 0.8333, 0.4195], ["Si", 0.5, 0.3333, 0.4195], ["Si", 0.6667, 0.6667, 0.4195], ["Si", 0.8333, 0.0, 0.4195], ["Si", 0.6667, 0.1667, 0.4195], ["Si", 0.8333, 0.5, 0.4195], ["Si", 0.0, 0.8333, 0.4195], ["Si", 0.0, 0.3333, 0.4195], ["C", 1.0, 0.5, 0.4063], ["C", 0.1667, 0.8333, 0.4063], ["C", 0.0, 0.0, 0.4063], ["C", 0.1667, 0.3333, 0.4063], ["C", 0.3333, 0.6667, 0.4063], ["C", 0.3333, 0.1667, 0.4063], ["C", 0.5, 0.5, 0.4063], ["C", 0.6667, 0.8333, 0.4063], ["C", 0.5, 1.0, 0.4063], ["C", 0.6667, 0.3333, 0.4063], ["C", 0.8333, 0.6667, 0.4063], ["C", 0.8333, 0.1667, 0.4063], ["Si", 1.0, 0.5, 0.3663], ["Si", 0.1667, 0.8333, 0.3663], ["Si", 0.0, 0.0, 0.3663], ["Si", 0.1667, 0.3333, 0.3663], ["Si", 0.3333, 0.6667, 0.3663], ["Si", 0.3333, 0.1667, 0.3663], ["Si", 0.5, 0.5, 0.3663], ["Si", 0.6667, 0.8333, 0.3663], ["Si", 0.5, 1.0, 0.3663], ["Si", 0.6667, 0.3333, 0.3663], ["Si", 0.8333, 0.6667, 0.3663], ["Si", 0.8333, 0.1667, 0.3663], ["C", 0.1667, 0.6667, 0.353], ["C", 0.3333, 0.0, 0.353], ["C", 0.1667, 0.1667, 0.353], ["C", 0.3333, 0.5, 0.353], ["C", 0.5, 0.8333, 0.353], ["C", 0.5, 0.3333, 0.353], ["C", 0.6667, 0.6667, 0.353], ["C", 0.8333, 0.0, 0.353], ["C", 0.6667, 0.1667, 0.353], ["C", 0.8333, 0.5, 0.353], ["C", 0.0, 0.8333, 0.353], ["C", 0.0, 0.3333, 0.353], ["H", 0.1667, 0.6667, 0.3303], ["H", 0.3333, 0.0, 0.3303], ["H", 0.1667, 0.1667, 0.3303], ["H", 0.3333, 0.5, 0.3303], ["H", 0.5, 0.8333, 0.3303], ["H", 0.5, 0.3333, 0.3303], ["H", 0.6667, 0.6667, 0.3303], ["H", 0.8333, 0.0, 0.3303], ["H", 0.6667, 0.1667, 0.3303], ["H", 0.8333, 0.5, 0.3303], ["H", 0.0, 0.8333, 0.3303], ["H", 0.0, 0.3333, 0.3303], ["Si", 0.0044, 0.5062, 0.9995], ["Si", 0.1666, 0.8323, 0.0014], ["Si", 0.999, 0.0008, 0.0013], ["Si", 0.1608, 0.3271, 0.9985], ["Si", 0.3285, 0.668, 0.0001], ["Si", 0.3273, 0.1661, 0.9981], ["Si", 0.5004, 0.5004, 0.9992], ["Si", 0.6706, 0.8352, 0.0004], ["Si", 0.5034, 0.0045, 0.0001], ["Si", 0.6655, 0.3289, 0.9994], ["Si", 0.8338, 0.6725, 0.9999], ["Si", 0.83, 0.1679, 0.0013], ["C", 0.166, 0.6675, 0.0153], ["C", 0.334, 0.0019, 0.0122], ["C", 0.1643, 0.1658, 0.0138], ["C", 0.331, 0.4991, 0.0112], ["C", 0.5009, 0.8338, 0.0118], ["C", 0.4989, 0.3323, 0.0117], ["C", 0.6654, 0.6665, 0.0135], ["C", 0.8336, 0.0025, 0.014], ["C", 0.6659, 0.1676, 0.0152], ["C", 0.8327, 0.502, 0.011], ["C", 0.0007, 0.8349, 0.0138], ["C", 0.9992, 0.3359, 0.0123], ["Si", 0.1664, 0.6664, 0.0539], ["Si", 0.3337, 0.0008, 0.0527], ["Si", 0.1662, 0.1663, 0.0532], ["Si", 0.3326, 0.4994, 0.0523], ["Si", 0.5003, 0.8333, 0.0527], ["Si", 0.4996, 0.3326, 0.0524], ["Si", 0.6663, 0.6663, 0.0531], ["Si", 0.8334, 0.0007, 0.0535], ["Si", 0.6662, 0.1668, 0.0539], ["Si", 0.8331, 0.5003, 0.0524], ["Si", 0.0002, 0.8336, 0.0534], ["Si", 0.0002, 0.334, 0.0527], ["C", 0.1667, 0.5, 0.0664], ["C", 0.3333, 0.8333, 0.0664], ["C", 0.1667, 1.0, 0.0664], ["C", 0.3333, 0.3333, 0.0664], ["C", 0.5, 0.6667, 0.0664], ["C", 0.5, 0.1667, 0.0664], ["C", 0.6667, 0.5, 0.0664], ["C", 0.8333, 0.8333, 0.0664], ["C", 0.6667, 1.0, 0.0664], ["C", 0.8333, 0.3333, 0.0664], ["C", 0.0, 0.6667, 0.0664], ["C", 0.0, 0.1667, 0.0664], ["Si", 0.1667, 0.5, 0.1064], ["Si", 0.3333, 0.8333, 0.1064], ["Si", 0.1667, 1.0, 0.1064], ["Si", 0.3333, 0.3333, 0.1064], ["Si", 0.5, 0.6667, 0.1064], ["Si", 0.5, 0.1667, 0.1064], ["Si", 0.6667, 0.5, 0.1064], ["Si", 0.8333, 0.8333, 0.1064], ["Si", 0.6667, 1.0, 0.1064], ["Si", 0.8333, 0.3333, 0.1064], ["Si", 0.0, 0.6667, 0.1064], ["Si", 0.0, 0.1667, 0.1064], ["C", 0.1667, 0.6667, 0.1197], ["C", 0.3333, 0.0, 0.1197], ["C", 0.1667, 0.1667, 0.1197], ["C", 0.3333, 0.5, 0.1197], ["C", 0.5, 0.8333, 0.1197], ["C", 0.5, 0.3333, 0.1197], ["C", 0.6667, 0.6667, 0.1197], ["C", 0.8333, 0.0, 0.1197], ["C", 0.6667, 0.1667, 0.1197], ["C", 0.8333, 0.5, 0.1197], ["C", 0.0, 0.8333, 0.1197], ["C", 0.0, 0.3333, 0.1197], ["Si", 0.1667, 0.6667, 0.1596], ["Si", 0.3333, 0.0, 0.1596], ["Si", 0.1667, 0.1667, 0.1596], ["Si", 0.3333, 0.5, 0.1596], ["Si", 0.5, 0.8333, 0.1596], ["Si", 0.5, 0.3333, 0.1596], ["Si", 0.6667, 0.6667, 0.1596], ["Si", 0.8333, 0.0, 0.1596], ["Si", 0.6667, 0.1667, 0.1596], ["Si", 0.8333, 0.5, 0.1596], ["Si", 0.0, 0.8333, 0.1596], ["Si", 0.0, 0.3333, 0.1596], ["C", 1.0, 0.5, 0.1728], ["C", 0.1667, 0.8333, 0.1728], ["C", 0.0, 0.0, 0.1728], ["C", 0.1667, 0.3333, 0.1728], ["C", 0.3333, 0.6667, 0.1728], ["C", 0.3333, 0.1667, 0.1728], ["C", 0.5, 0.5, 0.1728], ["C", 0.6667, 0.8333, 0.1728], ["C", 0.5, 1.0, 0.1728], ["C", 0.6667, 0.3333, 0.1728], ["C", 0.8333, 0.6667, 0.1728], ["C", 0.8333, 0.1667, 0.1728], ["Si", 1.0, 0.5, 0.2128], ["Si", 0.1667, 0.8333, 0.2128], ["Si", 0.0, 0.0, 0.2128], ["Si", 0.1667, 0.3333, 0.2128], ["Si", 0.3333, 0.6667, 0.2128], ["Si", 0.3333, 0.1667, 0.2128], ["Si", 0.5, 0.5, 0.2128], ["Si", 0.6667, 0.8333, 0.2128], ["Si", 0.5, 1.0, 0.2128], ["Si", 0.6667, 0.3333, 0.2128], ["Si", 0.8333, 0.6667, 0.2128], ["Si", 0.8333, 0.1667, 0.2128], ["C", 0.1667, 0.6667, 0.2262], ["C", 0.3333, 0.0, 0.2262], ["C", 0.1667, 0.1667, 0.2262], ["C", 0.3333, 0.5, 0.2262], ["C", 0.5, 0.8333, 0.2262], ["C", 0.5, 0.3333, 0.2262], ["C", 0.6667, 0.6667, 0.2262], ["C", 0.8333, 0.0, 0.2262], ["C", 0.6667, 0.1667, 0.2262], ["C", 0.8333, 0.5, 0.2262], ["C", 0.0, 0.8333, 0.2262], ["C", 0.0, 0.3333, 0.2262], ["H", 0.1667, 0.6667, 0.2488], ["H", 0.3333, 0.0, 0.2488], ["H", 0.1667, 0.1667, 0.2488], ["H", 0.3333, 0.5, 0.2488], ["H", 0.5, 0.8333, 0.2488], ["H", 0.5, 0.3333, 0.2488], ["H", 0.6667, 0.6667, 0.2488], ["H", 0.8333, 0.0, 0.2488], ["H", 0.6667, 0.1667, 0.2488], ["H", 0.8333, 0.5, 0.2488], ["H", 0.0, 0.8333, 0.2488], ["H", 0.0, 0.3333, 0.2488], ["O", 0.7836, 0.1423, 0.6123], ["O", 0.2438, 0.4228, 0.8665], ["O", 0.6154, 0.425, 0.7816], ["O", 0.6316, 0.1589, 0.8464], ["O", 0.889, 0.5856, 0.7721], ["O", 0.0405, 0.452, 0.8899], ["O", 0.6391, 0.3294, 0.6123], ["P", 0.6714, 0.1616, 0.951], ["O", 0.1903, 0.1656, 0.656], ["P", 0.6544, 0.0054, 0.6284], ["O", 0.0156, 0.8048, 0.6568], ["O", 0.4624, 0.6417, 0.9274], ["P", 0.0922, 0.3558, 0.8809], ["O", 0.2836, 0.4999, 0.7229], ["O", 0.8452, 0.8527, 0.9209], ["O", 0.15, 0.9808, 0.8309], ["O", 0.4114, 0.1257, 0.7695], ["P", 0.8398, 0.8441, 0.9513], ["O", 0.5092, 0.4633, 0.8688], ["Ta", 0.8688, 0.653, 0.8491], ["O", 0.7864, 0.6613, 0.714], ["O", 0.3948, 0.8693, 0.7719], ["O", 0.9858, 0.247, 0.8567], ["P", 0.4872, 0.5223, 0.9327], ["O", 0.6065, 0.8774, 0.7983], ["P", 0.289, 0.4597, 0.7521], ["O", 0.175, 0.698, 0.9211], ["O", 0.4584, 0.4936, 0.7578], ["O", 0.6605, 0.8723, 0.6136], ["O", 0.0906, 0.2511, 0.9055], ["O", 0.7885, 0.1897, 0.7224], ["P", 0.0837, 0.8655, 0.808], ["O", 0.1003, 0.2125, 0.7027], ["O", 0.8058, 0.1636, 0.9669], ["O", 0.4531, 0.4755, 0.8116], ["O", 0.7882, 0.7547, 0.8364], ["O", 0.7604, 0.5167, 0.8789], ["O", 0.67, 0.6783, 0.7864], ["O", 0.941, 0.1343, 0.65], ["O", 0.6801, 0.1546, 0.9209], ["O", 0.4396, 0.2304, 0.834], ["O", 0.1417, 0.2955, 0.9648], ["P", 0.1707, 0.668, 0.6255], ["O", 0.0328, 0.5385, 0.965], ["O", 0.0316, 0.7183, 0.8219], ["O", 0.7842, 0.4895, 0.8217], ["O", 0.6362, 0.0599, 0.7636], ["O", 0.018, 0.8015, 0.8733], ["P", 0.9083, 0.3439, 0.714], ["O", 0.9666, 0.8728, 0.7912], ["O", 0.516, 0.5021, 0.9648], ["O", 0.1617, 0.6743, 0.6571], ["O", 0.0358, 0.5299, 0.6135], ["O", 0.1619, 0.8101, 0.967], ["P", 0.3652, 0.9902, 0.784], ["P", 0.1913, 0.1748, 0.7262], ["O", 0.036, 0.0223, 0.6141], ["O", 0.6416, 0.0055, 0.6585], ["Ta", 0.345, 0.3437, 0.8434], ["P", 0.5529, 0.8929, 0.7676], ["O", 0.8193, 0.5593, 0.667], ["P", 0.6025, 0.4294, 0.8895], ["O", 0.9873, 0.3842, 0.6874], ["O", 0.23, 0.1766, 0.8673], ["O", 0.3683, 0.0118, 0.8655], ["O", 0.1748, 0.8051, 0.6126], ["O", 0.1344, 0.0225, 0.7319], ["O", 0.9033, 0.0358, 0.8277], ["P", 0.8461, 0.6972, 0.6494], ["O", 0.368, 0.1923, 0.6122], ["O", 0.2573, 0.9162, 0.6833], ["O", 0.7538, 0.759, 0.6527], ["O", 0.705, 0.8424, 0.966], ["O", 0.5382, 0.2766, 0.8964], ["O", 0.8583, 0.0335, 0.7726], ["O", 0.5323, 0.0289, 0.9658], ["O", 0.8535, 0.6555, 0.6168], ["O", 0.5156, 0.9978, 0.6125], ["O", 0.2168, 0.2741, 0.7519], ["P", 0.8502, 0.5822, 0.702], ["O", 0.5072, 0.3225, 0.6578], ["O", 0.3065, 0.6661, 0.614], ["O", 0.3609, 0.3677, 0.9241], ["O", 0.0288, 0.6765, 0.7003], ["O", 0.2859, 0.4265, 0.6668], ["Ta", 0.8375, 0.2058, 0.7652], ["O", 0.9793, 0.9834, 0.9657], ["P", 0.002, 0.2023, 0.8259], ["Ta", 0.792, 0.8831, 0.7998], ["O", 0.8155, 0.4352, 0.714], ["O", 0.2994, 0.1631, 0.9646], ["O", 0.162, 0.2528, 0.8205], ["O", 0.1442, 0.2911, 0.6144], ["O", 0.947, 0.2632, 0.8035], ["P", 0.1245, 0.7853, 0.6772], ["O", 0.2397, 0.4938, 0.7783], ["O", 0.6196, 0.5267, 0.9175], ["O", 0.1957, 0.8865, 0.7852], ["O", 0.5598, 0.7989, 0.7464], ["O", 0.173, 0.0375, 0.9142], ["P", 0.1683, 0.6804, 0.9513], ["O", 0.6695, 0.2992, 0.965], ["O", 0.3295, 0.2564, 0.7037], ["O", 0.8406, 0.7088, 0.9654], ["O", 0.4154, 0.999, 0.8157], ["O", 0.9852, 0.3795, 0.7438], ["P", 0.5469, 0.523, 0.7847], ["Ta", 0.19, 0.2008, 0.9338], ["P", 0.4805, 0.1123, 0.8415], ["O", 0.7617, 0.3159, 0.7828], ["P", 0.0689, 0.1531, 0.6359], ["O", 0.5015, 0.4634, 0.6138], ["Ta", 0.1856, 0.9879, 0.8749], ["P", 0.7803, 0.4666, 0.789], ["O", 0.3017, 0.6782, 0.9661], ["P", 0.2373, 0.2922, 0.682], ["P", 0.503, 0.3262, 0.6276]]}, "definitions": "The barrier for holes is the channel's valence edge less the insulator's, and that for electrons is the insulator's conduction edge less the channel's. By our own rule, the glass's valence edge passes over one filled level for every 20 anions, which in oxides usually puts it 0.2 to 0.7 eV under the highest, and with nitrogen can put it further. Its conduction edge passes over up to as many empty levels that are spread over fewer than ten atoms.", "run_times": ["r²SCAN and HSE06 on the channel's crystal (8 atoms): 8 s on 16 vCPUs (Intel Xeon).", "melt, quench and vibrations of the glass with PET-MAD, 6 runs (105 atoms): 1,913 to 1,965 s each on 4 vCPUs (AMD EPYC).", "r²SCAN relaxation of the glass in the DFT code, 6 runs (105 atoms): 298 to 914 s each on 16 vCPUs (AMD EPYC, Intel Xeon).", "levels of the glass in the DFT code, once with HSE06 and twice with dielectric-dependent PBE0, 6 runs (105 atoms): 235 to 437 s each on 16 vCPUs (AMD EPYC, Intel Xeon).", "melt and quench of the insulator on the channel with PET-MAD, 10 runs (285 atoms): 1,349 to 1,845 s each on 16 vCPUs (AMD EPYC).", "r²SCAN relaxation of the stack in the DFT code, 10 runs (381 atoms): 317 to 1,799 s each on 16 vCPUs (Intel Xeon)."]}